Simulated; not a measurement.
{"formula": "Cs2Mg3SiAs4", "space_group": "C222", "property": "band gap under pressure", "method": {"name": "r²SCAN+rVV10, from cells of slightly less and more volume with the shape and atoms relaxed, at 0 K", "program": "dft", "known_error": "In our tests of r²SCAN on nine mostly stiff crystals without moments, the gap's dE/d ln V was on average 1.0 eV from the measured one and its dE/dP 7 meV per GPa, though a soft crystal's error per GPa can be many times that."}, "notes": ["The remaining notes are on the crystal's structure and ground state.", "The gap in r²SCAN+rVV10 is typically 20 to 30% too narrow, by our tests."], "values": {"gap_slope_with_pressure_meV_per_GPa": 56.7, "gap_slope_with_log_volume_eV": -1.54, "least_direct_gap_slope_with_log_volume_eV": -1.79, "hydrostatic_bulk_modulus_GPa": 27.1}, "structure": {"cell": {"a": 6.118, "b": 14.955, "c": 6.108}, "sites": [["Cs", "4k", 0.25, 0.25, 0.2446], ["Mg", "2a", 0, 0, 0], ["Mg", "2b", 0, 0.5, 0], ["Mg", "2c", 0.5, 0, 0.5], ["Si", "2d", 0, 0, 0.5], ["As", "8l", 0.2269, 0.0967, 0.7265]], "relaxed_in": "r²SCAN+rVV10", "starting_structure": "a calculated one, made by putting other elements into a structure from the Materials Project or the Crystallography Open Database and relaxing it with the learned potential PET-OMat"}, "ground_state": {"method": "r²SCAN+rVV10", "program": "dft", "energy_above_hull_meV_per_atom": 0, "band_gap_eV": 1.49, "magnetic_order": "none"}, "notes_on_the_results": {"notes": ["With 2% less and more volume (steps of 0.02 in ln V), and the shape and atoms relaxed, the pressure changes by +0.57 and −0.52 GPa, which is a bulk modulus of 27.1 GPa. Each 1% of volume changes a by 0.22%, b by 0.55% and c by 0.23%.", "The r²SCAN+rVV10 gap changes by +29 meV when squeezed and by −32 meV when stretched, so dE/d ln V is −1.54 eV and dE/dP is 56.7 meV per GPa.", "The least direct gap changes by +35 meV when squeezed and by −37 meV when stretched, so its dE/d ln V is −1.79 eV and its dE/dP is 66.1 meV per GPa."]}, "run_times": {"this_property": ["r²SCAN+rVV10 relaxation in a fixed cell, 6 runs (10 atoms, 144 k-points): from 9 s (1 step) to 31 s (4 steps) on 16 vCPUs (Intel Xeon), summing to 1.9 min.", "r²SCAN+rVV10 single point with band energies, 3 runs (10 atoms, 36 k-points, bands at 30 k-points): 10 to 22 s each on 4 vCPUs (Intel Xeon), summing to 53 s.", "Together these used 33 vCPU-minutes."]}}